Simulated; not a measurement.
{"formula": "Ba2CaMoO6", "space_group": "Fm-3m", "property": "orbital make-up of the electronic states", "method": {"name": "r²SCAN, with Löwdin's projections of the states", "program": "our DFT code", "known_error": "In our tests on 61 crystals, our DFT code and VASP agreed within 0.05 eV on a centre and 1 point on a share nine times in ten, but another choice of orbitals often changes a share by 10 to 60% of itself, and typically moves a centre by 0.1 eV, or by 0.3 for an early metal's d and 0.7 for a metal's p."}, "notes": ["Our DFT code projects the states on free atoms' orbitals, made orthogonal by Löwdin's method, and our own script averages over energy, so counts and shares are approximate.", "A shell's centre is the mean energy of the middle 80% of its filled states, over all its element's atoms, and its marks are the means around their 10% and 90% points. Its count includes its share of the bonds, so a formally empty shell has one too.", "What a shell has below the lowest energy that is counted, as in the 2s bands of N, O and F, is left out, so its count can be short.", "Energies are from the valence-band top, and states are counted down to −12 eV, or −17 for Ba 5p. A shell may have gaps between its marks, so its centre is a mean and needn't be a level. Weight in a distant band can pull a mark far out, and the centre too.", "The shares of the highest filled and the lowest empty state are means over any states that are degenerate with them. Those within 0.3 eV can differ, since a flatter band nearby can outweigh that state.", "The rest of the states lies in shells that aren't named, such as most elements' outer s, or in no orbital, as between the atoms. Most metals' empty p shells aren't projected on, so their neighbours' counts and shares take in part of that weight.", "The empty d shells of Ba and Ca are projected on for the shares, and not for the counts.", "The d shells of Ba and Ca are wide enough to take in part of the neighbours' states, so their weight in the filled states can be too high.", "These states are calculated without spin–orbit coupling, which would split Ba 5p.", "The remaining notes are on the crystal's structure and ground state.", "The gap in r²SCAN is typically 20 to 30% too narrow, by our tests."], "values": {"filled_shells": {"Ba 5p": {"electrons_per_atom": 5.9, "centre_eV": -10.82, "lower_mark_eV": -11.0, "upper_mark_eV": -10.3}, "Mo 4d": {"electrons_per_atom": 3.3, "centre_eV": -3.9, "lower_mark_eV": -4.4, "upper_mark_eV": -3.5}, "O 2p": {"electrons_per_atom": 5.1, "centre_eV": -1.76, "lower_mark_eV": -4.0, "upper_mark_eV": -0.4}}, "shares_within_0.3_eV_of_the_valence_band_top_percent": {"O 2p": 97, "Ba 5d": 2, "the rest": 1}, "shares_within_0.3_eV_of_the_conduction_band_bottom_percent": {"Mo 4d": 61, "O 2p": 18, "Ba 5d": 10, "Ca 3d": 8, "the rest": 4}, "shares_of_the_highest_filled_state_percent": {"O 2p": 99, "the rest": 1}, "shares_of_the_lowest_empty_state_percent": {"Mo 4d": 63, "O 2p": 13, "Ba 5d": 11, "Ca 3d": 9, "the rest": 3}}, "structure": {"cell": {"a": 8.391}, "sites": [["Ba", "8c", 0.25, 0.25, 0.25], ["Ca", "4a", 0, 0, 0], ["Mo", "4b", 0.5, 0.5, 0.5], ["O", "24e", 0.2712, 0, 0]], "relaxed_in": "r²SCAN", "starting_structure": "a measured one from the Crystallography Open Database"}, "ground_state": {"method": "r²SCAN", "program": "our DFT code", "energy_above_hull_meV_per_atom": 0, "magnetic_order": "none"}, "notes_on_the_results": {"notes": ["The highest energy at which Ba 5p holds most of the states is −10.57 eV, and the next band begins 5.90 eV above that."]}, "run_times": {"this_property": ["Our DFT code, r²SCAN single point with density of states, 2 runs (10 atoms, 5×5×5 k-mesh, 12×12×12 k-mesh for the density of states): 4 to 7 s each on 16 vCPUs (AMD EPYC).", "Of these, the runs added for the analysis of the shells used 64 vCPU-seconds.", "Of these, the runs added for the analysis of the band edges used 1.9 vCPU-minutes."]}}